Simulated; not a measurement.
{"formula": "NaMnHfS4", "space_group": "Cm", "property": "band gap", "method": {"name": "HSE06, without phonons or spin–orbit coupling", "program": "dft", "known_error": "In our tests HSE06 and r²SCAN disagreed on which magnets are half-metals, as on Co₂MnSi and Co₂FeSi, and we have no test of one spin's gap against measurement."}, "notes": ["HSE06 exaggerates a metal's splitting of the spins, and can make a half-metal of one that really has no such gap, or no moments.", "The calculation keeps the crystal's symmetry, so it could miss a gap that needs orbitals or charges to order, or atoms to pair.", "The remaining notes are on the crystal's structure and ground state.", "r²SCAN can give a metal moments that are too large, or that the real one lacks, and can choose the wrong order."], "caution": "The crystal's structure or ground state is in some doubt; see the notes after the results.", "structure": {"cell": {"a": 13.861, "b": 3.664, "c": 6.13, "beta": 95.76}, "sites": [["Na", "2a", 0, 0, 0], ["Mn", "2a", 0.2523, 0, 0.1061], ["Hf", "2a", 0.7489, 0, 0.5952], ["S", "2a", 0.148, 0, 0.3996], ["S", "2a", 0.3517, 0, 0.8033], ["S", "2a", 0.649, 0, 0.9153], ["S", "2a", 0.8531, 0, 0.2894]], "relaxed_in": "r²SCAN", "starting_structure": "a calculated one, made by putting other elements into a structure from the Materials Project or the Crystallography Open Database and relaxing it with the learned potential PET-OMat"}, "values": {"band_gap_eV": 0.0, "gap_of_one_spin_eV": 2.14}, "ground_state": {"method": "r²SCAN", "program": "dft", "energy_above_hull_meV_per_atom": 35, "band_gap_eV": 0.0, "band_gap_with_spin_orbit_eV": 0.0, "magnetic_order": "ferromagnetic", "kind_of_order_is_decided_in_this_method": false}, "notes_on_the_results": {"notes": ["The valence and conduction bands overlap, by at least 0.06 eV.", "It is a half-metal in HSE06: the minority spin has a gap of 2.14 eV, with the Fermi level about 0.9 eV above the gap's lower edge.", "In r²SCAN it is a half-metal too.", "The remaining notes are on the crystal's structure and ground state.", "The magnetic order is undecided, since the lowest states are too close to rank with confidence.", "The ground state's bands, in r²SCAN, touch or overlap only slightly, and that functional can close a real gap."]}, "run_times": {"this_property": ["HSE06 single point with band energies, 2 runs (7 atoms, 135 k-points, bands at 16 k-points, spin-polarised): 41 to 90 s each on 16 vCPUs.", "PBEsol+U single point, 2 runs (7 atoms, 16 k-points, spin-polarised): 3 to 11 s each on 4 vCPUs.", "PBEsol+U search for the lowest filling of the orbitals (7 atoms, 16 k-points, spin-polarised, light settings): 3 s on 4 vCPUs (AMD EPYC).", "Together these used 36 vCPU-minutes."]}}